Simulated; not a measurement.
{"formula": "Na2MoCl6", "space_group": "R-3", "property": "band gap", "method": {"name": "HSE06, without phonons or spin–orbit coupling", "program": "dft", "known_error": "In our one test on a magnet of a 4d or 5d metal HSE06's gap was about 2 eV wider than the measured one, and in 44 magnetic insulators of 3d metals it missed by 0.7 eV on average."}, "notes": ["The least direct gap is taken within one spin.", "HSE06's band edges were sought on its k-mesh, at points where the ground state's bands lie at or near their edges, and where its own levels pointed to a narrower gap. So a place that symmetry doesn't fix is usually taken from those bands, and is only rough.", "An atomic sphere holds only a third to three quarters of a 4d or 5d ion's spin.", "Coordinates of k are in the reciprocal axes of the conventional cell.", "The remaining notes are on the crystal's structure and ground state.", "r²SCAN+U+rVV10 can choose the wrong magnetic order, or give one to a crystal that really has none."], "caution": "The crystal's structure or ground state is in some doubt; see the notes after the results.", "values": {"band_gap_eV": 1.41, "gap_type": "indirect", "valence_top_at": "near k = (0.03, 0.57, 0.24)", "conduction_bottom_at": "Γ", "least_direct_gap_eV": 1.64, "least_direct_gap_at": "zone-boundary point k = (0, 0, 1.5)", "sizes_of_the_largest_moments_within_atomic_spheres_μB": {"Mo": 1.41}}, "structure": {"cell": {"a": 6.714, "c": 16.857}, "sites": [["Na", "6c", 0, 0, 0.3169], ["Mo", "3a", 0, 0, 0], ["Cl", "18f", 0.0282, 0.3061, 0.0821]], "relaxed_in": "r²SCAN+U+rVV10 (U = 2.7 eV on Mo)", "starting_structure": "a calculated one, made by putting other elements into a structure from the Materials Project or the Crystallography Open Database and relaxing it with the learned potential PET-OMat"}, "ground_state": {"method": "r²SCAN+U+rVV10", "program": "dft", "energy_above_hull_meV_per_atom": 20, "band_gap_eV": 1.13, "magnetic_order": "ferromagnetic"}, "notes_on_the_results": {"notes": ["Both edges belong to the majority spin.", "The remaining notes are on the crystal's structure and ground state.", "The crystal lies 20 meV per atom above another structure of this formula, one from Alexandria in space group P2_1/c.", "The gap in r²SCAN+U+rVV10 may be too narrow, but a U on Mo or W can also open a gap in a crystal that is really a metal."]}, "run_times": {"this_property": ["HSE06 single point with band energies, 2 runs (9 atoms, 3×3×3 k-mesh, bands at 4 k-points, spin-polarised): 22 to 23 s each on 16 vCPUs (AMD EPYC).", "PBEsol+U single point, 2 runs (9 atoms, 16 k-points, spin-polarised): 5 to 8 s each on 4 vCPUs.", "PBEsol+U search for the lowest filling of the orbitals (9 atoms, 16 k-points, spin-polarised, light settings): 30 s on 4 vCPUs (AMD EPYC).", "Together these used 15 vCPU-minutes."]}}